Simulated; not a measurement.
{"formula": "Na2PtH6", "space_group": "Fm-3m", "property": "effective masses", "method": {"name": "r²SCAN without spin–orbit coupling or phonons, as the bare bands' conductivity masses, averaged over each edge's carriers at 300 K", "program": "The DFT code and BoltzTraP2 26.3.1", "known_error": "In our tests against HSE06 with spin–orbit coupling, r²SCAN's mean masses were 8% off for the electrons of 12 semiconductors and 13% off for the holes of nine, which were mostly too light."}, "notes": ["The distance to the next band is the least at one k-point, among the states within 0.1 eV of the edge.", "Spin–orbit coupling on its heavy atoms can change the masses markedly.", "Coordinates of k are in the reciprocal axes of the conventional cell.", "The remaining notes are on the crystal's structure and ground state.", "The gap in r²SCAN is typically 20 to 30% too narrow, by our tests.", "With spin–orbit coupling a gap in r²SCAN is usually too narrow, so it needn't be nearer the real one than the gap without."], "structure": {"cell": {"a": 7.266}, "sites": [["Na", "8c", 0.25, 0.25, 0.25], ["Pt", "4a", 0, 0, 0], ["H", "24e", 0.2251, 0, 0]], "relaxed_in": "r²SCAN", "starting_structure": "a calculated one from the Materials Project"}, "values": {"electron_mass_mₑ": 0.43, "electron_density_of_states_mass_mₑ": 0.89, "effective_density_of_conduction_states_at_300_K_per_cm3": 2.1e+19, "conduction_bottom_at": "X", "distance_to_the_next_conduction_band_eV": 3.68, "hole_mass_mₑ": 1.2, "hole_density_of_states_mass_mₑ": 9.1, "effective_density_of_valence_states_at_300_K_per_cm3": 6.9e+20, "valence_top_at": "near k = (0.4, 0.4, 0.05)", "distance_to_the_next_valence_band_eV": 0.0}, "ground_state": {"method": "r²SCAN", "program": "dft", "energy_above_hull_meV_per_atom": 0, "magnetic_order": "none"}, "run_times": {"this_property": ["r²SCAN single point with band energies, 5 runs (9 atoms, 5×5×5 k-mesh): from 4 s (bands at 1 k-point) to 9 s (bands at 254 k-points) on 4 vCPUs (AMD EPYC), summing to 33 s.", "r²SCAN single point with band energies, 2 runs (9 atoms, 5×5×5 k-mesh, bands at 320 k-points): 4 to 5 s each on 16 vCPUs (AMD EPYC).", "BoltzTraP2, band interpolation and Boltzmann transport (9 atoms, 4 bands, 510 irreducible k-points): 20 s on 4 vCPUs (AMD EPYC).", "Together these used 5.9 vCPU-minutes."]}}